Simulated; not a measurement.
{"formula": "VB3", "space_group": "C2/m", "property": "surface energy and work function", "of": {"face": "(0 0 1)", "terminations": ["B, with B at 0.28 Å beneath it as cut", "B, with V at 0.65 Å beneath it as cut"]}, "method": {"name": "r²SCAN on a slab", "program": "dft", "known_error": "In our r²SCAN tests, work functions were 0.2 eV too low on average and up to 0.7 (37 faces of 16 crystals), and five elements' mean surface energies within 21% of measurement; compounds' are untested."}, "notes": ["The surface stress is rough: in our test on one face of a metal, it went from 0.8 to 1.9 N/m with the mesh and the thickness.", "The cut breaks 26.9 V–B (2.12 to 2.26 Å) and 17.9 B–B (1.76 to 1.91 Å) bonds per nm², for the two new faces together.", "The slab's two sides differ, so its energy and stress are their means, and any pair of numbers is in the order of the terminations.", "The slab is bare and stoichiometric. A learned potential (PET-OMat) chose its cut and starting positions, from which r²SCAN relaxed it, with its middle held. A reconstruction may have been missed, and no other thickness was tried."], "values": {"mean_surface_energy_J_per_m2": 2.87, "work_function_eV": [5.47, 4.61], "mean_tensile_surface_stress_averaged_over_directions_N_per_m": 0.5, "outer_atoms_move_out_from_slab_middle_A": [{"B": -0.13}, {"B": -0.27}]}, "structure": {"cell": {"a": 7.586, "b": 2.942, "c": 5.89, "beta": 110.31}, "sites": [["V", "4i", 0.1914, 0, 0.1668], ["B", "4i", 0.0554, 0, 0.7162], ["B", "4i", 0.19, 0, 0.5257], ["B", "4i", 0.462, 0, 0.1229]], "relaxed_in": "r²SCAN", "starting_structure": "a calculated one from the Open Quantum Materials Database", "slab": {"atoms": 24, "thickness_A": 16.6, "surface_cell": {"a": 2.94, "b": 4.07, "gamma": 111.2}}}, "ground_state": {"method": "r²SCAN", "program": "dft", "energy_above_hull_meV_per_atom": 35, "magnetic_order": "none"}, "run_times": {"this_property": ["The learned potential PET-OMat, first guess at the structure, which DFT may not use (8 atoms): 10 s on 4 vCPUs (Intel Xeon).", "The learned potential PET-OMat, screening and relaxations of candidate slabs, 3 runs (at most 112 atoms): from 45 s (1 face) to 4.6 min (14 faces) on 16 vCPUs (AMD EPYC), summing to 6.3 min.", "r²SCAN relaxation in a fixed cell (40 atoms, 54 k-points, cell with vacuum, 6 steps): 4 s on one H100 GPU.", "r²SCAN relaxation in a fixed cell (24 atoms, 169 k-points, cell with vacuum, 6 steps): 30 s on 16 vCPUs (AMD EPYC).", "r²SCAN single point, 3 runs: from 15 s (8 atoms, 3,528 k-points) to 33 s (24 atoms, 361 k-points, cell with vacuum) on 16 vCPUs (AMD EPYC), summing to 75 s.", "r²SCAN single point (8 atoms, 4,332 k-points): 43 s on 4 vCPUs (Intel Xeon 6975P-C).", "r²SCAN relaxation in a fixed cell (56 atoms, 35 k-points, cell with vacuum, 6 steps): 31 s on 16 vCPUs (AMD EPYC).", "r²SCAN single point, 2 runs: 22 s (8 atoms, 3,600 k-points) and 37 s (56 atoms, 80 k-points, cell with vacuum) on 16 vCPUs (AMD EPYC).", "Together these used 2.6 vCPU-hours and 4 s of an H100.", "These runs were for 3 cuts of its faces together."]}}